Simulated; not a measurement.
{"formula": "Ti2VCo3", "space_group": "P-3m1", "property": "magnetic ground state among collinear orders", "method": {"name": "r²SCAN", "program": "dft", "known_error": "On metals of V to Ni other than oxides and halides in our tests, it told rightly whether a magnet has a net moment or is an antiferromagnet in 82 of 96, made strong magnets' net moments 14% too large on average, and gave moments to 13 of 22 that have no magnetic order. Its competing phases and elements may have used any of our builds. Put on one zero, their energies agreed within 0.13 meV per atom in nine of ten, but about one magnetic run in fifty ended in another state."}, "notes": ["The moments are spins alone, and a site's is that within a sphere whose radius is about 0.4 of its atom's shortest bond.", "A label such as Co1 counts that element's sites, in the structure's order.", "The polarisation is averaged over about 0.1 eV.", "Moments that are too large can reverse the polarisation's sign, as they do in iron.", "r²SCAN puts the magnetic metals Cr, Fe and Co too low in energy beside many of their compounds, so one that has been made can seem unstable, most of all where that element is among its competing phases.", "In our tests r²SCAN made most magnetic metals' net moments too large, a few by over half. A weak moment can be several times too large, and even a large one may not be real."], "caution": "Some of these results are doubtful; see the notes after them.", "structure": {"cell": {"a": 4.177, "c": 5.124}, "sites": [["Ti", "2d", "1/3", "2/3", 0.3233], ["V", "1a", 0, 0, 0], ["Co", "1b", 0, 0, 0.5], ["Co", "2d", "1/3", "2/3", 0.8311]], "relaxed_in": "r²SCAN", "starting_structure": "a calculated one from the Alexandria database"}, "values": {"magnetic_order": "ferromagnetic", "kind_of_order_is_decided_in_this_method": true, "net_moment_μB_per_formula_unit": 4.05, "magnetisation_T": 0.61, "site_moments_μB": {"Ti": -0.3, "V": 1.06, "Co1": 1.38, "Co2": 1.39}, "spin_polarisation_at_fermi_level_percent": 80, "list_of_orders": [{"order": "parallel spins", "energy_meV_per_magnetic_atom": 0}, {"order": "spins opposed in half of the Co1–V pairs at 2.56 Å, none of the Co2–V pairs at 2.56 Å and half of the Co1–Co2 pairs at 2.95 Å", "energy_meV_per_magnetic_atom": 60}, {"order": "spins opposed in none of the Co1–V pairs at 2.56 Å, 1/3 of the Co2–V pairs at 2.56 Å and 1/3 of the Co1–Co2 pairs at 2.95 Å", "energy_meV_per_magnetic_atom": 61}, {"order": "spins opposed in all of the Co1–V pairs at 2.56 Å, 1/3 of the Co2–V pairs at 2.56 Å and 2/3 of the Co1–Co2 pairs at 2.95 Å (0.7 μB on V)", "energy_meV_per_magnetic_atom": 96}]}, "ground_state": {"method": "r²SCAN", "program": "dft", "energy_above_hull_meV_per_atom": 6}, "notes_on_the_results": {"notes": ["By their coarse meshes of k-points, the list's energies can be several meV off.", "The opposed moments on Ti are too small to count in the order's name, and over 0.5 μB they would make it ferrimagnetic.", "This is the lowest state found from 14 collinear starts. The list's distances and energies, per V or Co atom, are from rougher runs with fewer k-points, on the structure relaxed from parallel spins. With the two compared states relaxed and with the full k-points, the best other state (spins opposed in none of the Co1–V pairs at 2.56 Å, 1/3 of Co2–V at 2.56 Å and 1/3 of Co1–Co2 at 2.95 Å) lies 44 meV per V or Co atom higher. The list leaves out further states, from +82 up.", "The best other state, which lay at +61 meV per V or Co atom in the rougher runs, has relaxed into a structure that differs from the ground state's by a strain of up to 1.8% and shifts of up to 0.07 Å. A start with parallel spins that is relaxed from there reaches no clearly lower form."]}}